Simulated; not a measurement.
{"formula": "HfZrGa6", "space_group": "P4/mmm", "property": "relaxed structure and formation energy", "method": {"name": "r²SCAN", "program": "dft", "known_error": "On alloys and other crystals with few anions or none in our tests, it missed measured formation enthalpies by 0.05 eV per atom and volumes by 1.5% on average. Its competing phases and elements may have used any of our builds. Put on one zero, their energies agreed within 0.13 meV per atom in nine of ten, but about one magnetic run in fifty ended in another state."}, "notes": ["A learned potential took the relaxation's first steps, and DFT finished it. No distortion of lower symmetry was looked for, except any that an order of spins or orbitals brings, so the crystal may be unstable against one.", "The values with spin–orbit coupling rest on a further run, with no atom moved. All the others leave it out.", "The hull is built from a list of measured and predicted phases of these elements, in the same method. Most of those were relaxed by a learned potential and then loosely by DFT, which in a few left the potential's cell as it was.", "In our tests the cohesive energies of 22 transition metals missed by 0.4 eV per atom on average, and a compound carries its elements' errors in proportion.", "The states at the Fermi level are averaged over about 0.1 eV.", "A label such as Ga1 counts that element's sites, in the structure's order.", "The formation energy is relative to hcp Hf, ω-Zr (lower in r²SCAN than its usual form) and α-Ga.", "Our list of phases has no other structure of this formula, so none was compared."], "structure": {"cell": {"a": 4.067, "c": 8.217}, "sites": [["Hf", "1a", 0, 0, 0], ["Zr", "1b", 0, 0, 0.5], ["Ga", "1c", 0.5, 0.5, 0], ["Ga", "1d", 0.5, 0.5, 0.5], ["Ga", "4i", 0, 0.5, 0.2478]], "relaxed_in": "r²SCAN", "before_relaxation": {"source": "a calculated one from the Alexandria database", "space_group": "P4/mmm", "cell": {"a": 4.114, "c": 8.227}, "sites": [["Hf", "1a", 0, 0, 0], ["Zr", "1b", 0, 0, 0.5], ["Ga", "1c", 0.5, 0.5, 0], ["Ga", "1d", 0.5, 0.5, 0.5], ["Ga", "4i", 0, 0.5, 0.2481]]}}, "values": {"formation_energy_eV_per_atom": -0.42, "energy_above_hull_meV_per_atom": 47, "cohesive_energy_eV_per_atom": 4.06, "band_gap_eV": 0.0, "states_at_fermi_level_per_eV_per_atom": 0.4, "unenhanced_sommerfeld_coefficient_mJ_per_K2_per_mol_of_atoms": 0.94, "density_g_per_cm3": 8.41, "volume_Å3_per_atom": 16.99, "magnetic_order": "none", "formation_energy_with_spin_orbit_eV_per_atom": -0.419, "band_gap_with_spin_orbit_eV": 0.0, "states_at_fermi_level_with_spin_orbit_per_eV_per_atom": 0.4, "dimensions_of_bonding": 3, "is_polar": false, "nearest_neighbours_Å": {"Ga–Ga": 2.88, "Hf–Ga": 2.88, "Zr–Ga": 2.88}, "neighbours": {"Hf": "12 Ga at 2.88 Å [cuboctahedron]", "Zr": "12 Ga (4 at 2.88 and 8 at 2.90 Å) [cuboctahedron]", "Ga1": "4 Hf at 2.88 Å and 8 Ga at 2.88 Å [cuboctahedron]", "Ga2": "4 Zr at 2.88 Å and 8 Ga at 2.90 Å [cuboctahedron]", "Ga3": "8 Ga (6 at 2.88 and 2 at 2.90 Å), 2 Hf at 2.88 Å and 2 Zr at 2.90 Å [cuboctahedron]"}, "lowest_mixture_of_other_formulas": [{"formula": "HfGa3", "space_group": "I4/mmm", "share_of_atoms": 0.5, "formation_energy_eV_per_atom": -0.412, "structure_is_from": "the Materials Project"}, {"formula": "ZrGa3", "space_group": "I4/mmm", "share_of_atoms": 0.5, "formation_energy_eV_per_atom": -0.521, "structure_is_from": "the Materials Project"}], "energy_above_that_mixture_meV_per_atom": 47}, "notes_on_the_results": {"notes": ["No moments survive from a start with parallel spins."]}, "run_times": {"relaxation_and_ground_state": ["The learned potential PET-MAD, first guess at the structure, which DFT may not use (8 atoms): 16 s on 4 vCPUs (AMD EPYC).", "r²SCAN single point, 4 runs (8 atoms): from 7 s (216 k-points, light settings) to 15 s (648 k-points) on 4 vCPUs (AMD EPYC), summing to 44 s.", "r²SCAN relaxation (8 atoms, 294 k-points, 5 steps): 17 s on 4 vCPUs (AMD EPYC).", "r²SCAN single point with band energies (8 atoms, 384 k-points, bands at 160 k-points): 17 s on 4 vCPUs (AMD EPYC).", "r²SCAN single point with density of states (8 atoms, 128 k-points, 1,024-point k-mesh for the density of states): 14 s on 4 vCPUs (AMD EPYC).", "r²SCAN+SOC single point with density of states (8 atoms, 128 k-points, 1,024-point k-mesh for the density of states): 24 s on 16 vCPUs (AMD EPYC).", "Together these used 14 vCPU-minutes."]}}